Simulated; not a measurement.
{"formula": "Zr2RuPtSb2", "space_group": "I-42d", "property": "effective masses", "method": {"name": "r²SCAN without spin–orbit coupling or phonons, as the bare bands' conductivity masses, averaged over each edge's carriers at 300 K", "program": "The DFT code and BoltzTraP2 26.3.1", "known_error": "We have no test on the edges of a gap that may lie between d levels, whose masses depend strongly on the functional."}, "notes": ["A carrier's mass is the harmonic mean over directions.", "The distance to the next band is the least at one k-point, among the states within 0.1 eV of the edge.", "Spin–orbit coupling on its heavy atoms can change the masses markedly.", "Coordinates of k are in the reciprocal axes of the conventional cell.", "The remaining notes are on the crystal's structure and ground state.", "The gap in r²SCAN is typically 20 to 30% too narrow, by our tests."], "structure": {"cell": {"a": 6.347, "c": 12.655}, "sites": [["Zr", "8d", 0.2464, 0.25, 0.125], ["Ru", "4a", 0, 0, 0], ["Pt", "4b", 0, 0, 0.5], ["Sb", "8d", 0.7597, 0.25, 0.125]], "relaxed_in": "r²SCAN", "starting_structure": "a calculated one from the Open Quantum Materials Database"}, "values": {"electron_mass_mₑ": 1.2, "electron_masses_by_direction_mₑ": {"in the ab plane": 1.0, "along c": 2.1}, "electron_density_of_states_mass_mₑ": 1.9, "effective_density_of_conduction_states_at_300_K_per_cm3": 6.6e+19, "conduction_bottom_at": "near k = (0, 0, 0.83)", "distance_to_the_next_conduction_band_eV": 0.0, "hole_mass_mₑ": 1.0, "hole_masses_by_direction_mₑ": {"in the ab plane": 0.91, "along c": 1.4}, "hole_density_of_states_mass_mₑ": 3.7, "effective_density_of_valence_states_at_300_K_per_cm3": 1.8e+20, "valence_top_at": "Γ", "distance_to_the_next_valence_band_eV": 0.0}, "ground_state": {"method": "r²SCAN", "program": "dft", "energy_above_hull_meV_per_atom": 0, "magnetic_order": "none"}, "run_times": {"this_property": ["r²SCAN single point with band energies, 2 runs (12 atoms, 36 k-points): 13 s (bands at 1 k-point) and 21 s (bands at 27 k-points) on 4 vCPUs (AMD EPYC).", "r²SCAN single point with band energies, 5 runs (12 atoms, 36 k-points): from 20 s (bands at 162 k-points) to 52 s (bands at 320 k-points) on 16 vCPUs (AMD EPYC), summing to 2.8 min.", "BoltzTraP2, band interpolation and Boltzmann transport (12 atoms, 11 bands, 655 irreducible k-points): 19 s on 4 vCPUs (AMD EPYC).", "Together these used 49 vCPU-minutes."]}}